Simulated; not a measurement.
{"formula": "BaAl2Cl8", "space_group": "P2/c", "property": "electronic permittivity and Born charges", "method": {"name": "HSE06 perturbation theory, with the ions held, on the structure from r²SCAN+rVV10", "program": "dft", "known_error": "In our tests of HSE06 on 19 crystals without moments, the electronic permittivity was typically 2% from the measured one, and at worst 35% too low."}, "notes": ["The indices and the reflectance, at normal incidence, hold well below the gap and above the vibrations, and the polarisability is by Clausius and Mossotti's relation. A single permittivity is a mean over directions, and the single index and the reflectance follow from the mean electronic permittivity. The principal indices are listed lowest first, and the birefringence is their spread.", "Tensors have x along a and y in the plane of a and b, and a Born tensor is that of the atom at its site's listed position, with a row for each direction of the field. An element's sites are numbered in the structure's order.", "The structure's stability wasn't tested in HSE06.", "The remaining notes are on the crystal's structure and ground state.", "The gap of a halide in r²SCAN+rVV10 is typically 25 to 35% too narrow, by our tests."], "caution": "Some of these results are doubtful; see the notes after them.", "values": {"electronic_permittivity": 2.49, "refractive_index": 1.58, "principal_refractive_indices": [1.556, 1.586, 1.592], "birefringence": 0.036, "reflectance_below_the_gap": 0.05, "electronic_polarisability_Å3_per_formula_unit": 25.7, "electronic_permittivity_tensor": [[2.42, 0, -0.01], [0, 2.53, 0], [-0.01, 0, 2.52]], "born_charges_e": [{"site": "Ba", "mean": 2.57, "tensor": [[2.31, 0, -0.05], [0, 2.75, 0], [-0.11, 0, 2.65]]}, {"site": "Al", "mean": 2.38, "tensor": [[2.04, 0.01, -0.08], [0.13, 2.62, 0], [-0.01, 0.01, 2.49]]}, {"site": "Cl1", "mean": -0.88, "tensor": [[-1.0, 0.14, -0.11], [0.15, -0.84, 0.23], [-0.12, 0.23, -0.8]]}, {"site": "Cl2", "mean": -0.97, "tensor": [[-0.59, 0.03, -0.03], [0.03, -1.57, -0.48], [-0.04, -0.47, -0.75]]}, {"site": "Cl3", "mean": -0.93, "tensor": [[-0.74, -0.1, 0.21], [-0.11, -0.55, 0.12], [0.21, 0.12, -1.51]]}, {"site": "Cl4", "mean": -0.89, "tensor": [[-0.87, 0.16, 0.04], [0.15, -1.04, -0.38], [0.02, -0.37, -0.76]]}]}, "structure": {"cell": {"a": 7.541, "b": 7.114, "c": 12.41, "beta": 102.79}, "sites": [["Ba", "2e", 0, 0.1405, 0.25], ["Al", "4g", 0.2114, 0.2807, 0.947], ["Cl", "4g", 0.0728, 0.208, 0.602], ["Cl", "4g", 0.2602, 0.4441, 0.3897], ["Cl", "4g", 0.2929, 0.28, 0.1239], ["Cl", "4g", 0.3554, 0.0749, 0.8734]], "relaxed_in": "r²SCAN+rVV10", "starting_structure": "a calculated one from the Materials Project"}, "ground_state": {"method": "r²SCAN+rVV10", "program": "dft", "energy_above_hull_meV_per_atom": 0, "magnetic_order": "none"}, "notes_on_the_results": {"notes": ["Those differ slightly, which adds to the error of any difference between the runs, and can by itself fail a check.", "The field's k-mesh was a little too coarse. So HSE06's response is corrected by two thirds of the change that r²SCAN shows from that mesh to a converged one, since HSE06's electronic permittivity changed by about that share in our tests. Uncorrected, the mean electronic permittivity is 2.48.", "Light that passes straight through the layers has indices of 1.586 and 1.592, which differ by 0.006.", "The remaining notes are on the crystal's structure and ground state.", "Learned potentials relaxed some other structures of this formula and put them higher, and DFT didn't calculate them, so one may still be lower."]}, "run_times": {"this_property": ["HSE06 single point (22 atoms, 4 k-points): 13 s on 16 vCPUs (AMD EPYC).", "HSE06 DFPT permittivity and Born charges with their ground state (22 atoms, 4 k-points): 6.8 min on 16 vCPUs (AMD EPYC).", "r²SCAN DFPT permittivity and Born charges with their ground state (22 atoms, 4 k-points): 52 s on 16 vCPUs (AMD EPYC).", "r²SCAN DFPT permittivity and Born charges with their ground state (22 atoms, 18 k-points, further k-points of its own for the field's response): 21 s on 16 vCPUs (AMD EPYC).", "Together these used 2.2 vCPU-hours."]}}